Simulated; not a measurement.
{"formula": "Ba2SmSbO6", "space_group": "Fm-3m", "property": "infrared spectrum", "method": {"name": "r²SCAN, from the harmonic vibrations at Γ and the Born charges", "program": "our DFT code", "known_error": "In our tests of r²SCAN on 200 measured infrared and Raman lines of 41 crystals, half of the frequencies were within 1.6% and nine in ten within 7%, soft ones worst, but no intensity was compared with a measurement; none of those tests used our PAW files with 4f in the core."}, "notes": ["By symmetry, the optical modes are A1g + Eg + 2T2g, seen in Raman spectra alone; 4T1u, seen in infrared spectra alone; and T1g + T2u, seen in neither.", "Only a few kinds of bond are examined in naming a mode's motion, so it may also stretch others.", "The lines are at their harmonic, transverse frequencies, and a negative one is imaginary. Stability away from Γ wasn't calculated. Intensities are areas, averaged over directions and for a mole of the formula as it's written. A relative one has the largest as 100, and is null where symmetry forbids the line. Only the main shares of the kinetic energy are given.", "The values leave out spin–orbit coupling.", "The remaining notes are on the crystal's structure and ground state.", "Sm is calculated as trivalent, with its 4f electrons held in the core, so their moment and levels are left out. Its PAW file is pslibrary's, regenerated with an added f projector that was set by agreement with VASP.", "Sm's empty 4f level may really lie below the conduction band, and narrow the gap.", "The gap in r²SCAN is usually too narrow, unless a real 4f level lies inside it.", "The ground state's values with spin–orbit coupling are our DFT code's without it, plus the changes that VASP finds in r²SCAN, since our DFT code can't add it with our PAW files that hold 4f electrons in the core."], "caution": "Some of these results are doubtful; see the notes after them.", "structure": {"cell": {"a": 8.537}, "sites": [["Ba", "8c", 0.25, 0.25, 0.25], ["Sm", "4a", 0, 0, 0], ["Sb", "4b", 0.5, 0.5, 0.5], ["O", "24e", 0.267, 0, 0]], "relaxed_in": "r²SCAN", "starting_structure": "a measured one from the Crystallography Open Database"}, "values": {"infrared_active_lines": 4, "strongest_line_cm-1": null, "as_calculated_for_the_unstable_structure": {"strongest_line_cm-1": 618, "its_intensity_km_per_mol": 3341, "total_intensity_km_per_mol": 8438, "highest_polar_longitudinal_frequency_cm-1": 716, "lines": [{"frequency_cm-1": -76, "symmetry": "T1g", "relative_intensity": null, "raman_active": false, "kinetic_energy": "O 100%", "motion": "turns SbO₆ groups"}, {"frequency_cm-1": 91, "symmetry": "T2g", "relative_intensity": null, "raman_active": true, "kinetic_energy": "Ba 99%"}, {"frequency_cm-1": 94, "symmetry": "T1u", "relative_intensity": 33, "raman_active": false, "kinetic_energy": "Ba 55%, O 21%"}, {"frequency_cm-1": 189, "symmetry": "T1u", "relative_intensity": 54, "raman_active": false, "kinetic_energy": "Sm 63%, O 29%"}, {"frequency_cm-1": 221, "symmetry": "T2u", "relative_intensity": null, "raman_active": false, "kinetic_energy": "O 100%", "motion": "bends SbO₆ groups"}, {"frequency_cm-1": 320, "symmetry": "T1u", "relative_intensity": 65, "raman_active": false, "kinetic_energy": "Sb 55%, O 41%", "motion": "bends SbO₆ groups"}, {"frequency_cm-1": 364, "symmetry": "T2g", "relative_intensity": null, "raman_active": true, "kinetic_energy": "O 99%", "motion": "bends SbO₆ groups"}, {"frequency_cm-1": 587, "symmetry": "Eg", "relative_intensity": null, "raman_active": true, "kinetic_energy": "O 100%", "motion": "stretches Sb–O antisymmetrically"}, {"frequency_cm-1": 618, "symmetry": "T1u", "relative_intensity": 100, "raman_active": false, "kinetic_energy": "O 94%", "motion": "stretches Sb–O antisymmetrically"}, {"frequency_cm-1": 764, "symmetry": "A1g", "relative_intensity": null, "raman_active": true, "kinetic_energy": "O 100%", "motion": "stretches Sb–O symmetrically"}]}}, "ground_state": {"method": "r²SCAN", "program": "our DFT code", "energy_above_hull_meV_per_atom": 0, "magnetic_order_without_4f_moments": "none"}, "notes_on_the_results": {"notes": ["No line or strength counts as a value, since the structure is unstable.", "The Born charges, as means over directions and each element's atoms, are 2.71 for Ba, 4.35 for Sm, 4.98 for Sb and −2.46 for O. A line's dipole needn't follow from the mean Born charges, since their principal values run from −3.44 to −1.97 for O. A flat surface's strongest phonon polariton, at which the permittivity is −1, lies at 693 cm⁻¹.", "An imaginary frequency means that in r²SCAN the crystal would distort along that vibration. Moving the atoms along the vibration at 76i cm⁻¹ would lower the space group to I4/m, R-3 or C2/m, or further, depending on how its components are combined."]}, "run_times": {"this_property": ["Our DFT code, r²SCAN DFPT Γ-point phonons, permittivity and Born charges with their ground state (10 atoms, 4×4×4 k-mesh, 4×4×4 k-mesh for the field's response in a reduced basis, 8×8×8 k-mesh for the sum of the electric susceptibility): 2.4 min on 4 vCPUs (AMD EPYC)."]}}